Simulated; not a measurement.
{"formula": "Pd5Au2In", "space_group": "I4/mmm", "property": "phonon-limited electrical resistivity", "method": {"name": "Harmonic phonons and their coupling to the electrons by linear response in PBEsol, with spin–orbit coupling, and then the Boltzmann equation, whose result our own script scales to the converged plasma energy", "program": "dft", "known_error": "In our tests on 16 heavy metals it gave 0.6 to 1.3 times the measured resistivities, and typically 0.85 times."}, "notes": ["The mesh of phonons stands for a supercell 12 Å wide. The electrons' smearing of 0.4 eV, with which the phonons were calculated, can hide a weak charge-density wave. For the sums over the Fermi surface, the phonons and their coupling were interpolated onto a much denser mesh.", "The resistivity that is given without an axis is the inverse of the conductivity's mean over directions, the mean free path is a mean too, and the plasma energy a root mean square.", "In our tests on 19 superconductors, which were without spin–orbit coupling, λ in PBEsol missed the value inferred from experiment by a factor of 1.4 on average.", "It's in PBEsol since we don't run r²SCAN's linear response with spin–orbit coupling."], "caution": "Some of these results are doubtful; see the notes after them.", "structure": {"cell": {"a": 4.023, "c": 15.865}, "sites": [["Pd", "2a", 0, 0, 0], ["Pd", "8g", 0, 0.5, 0.123], ["Au", "4e", 0, 0, 0.2502], ["In", "2b", 0, 0, 0.5]], "relaxed_in": "r²SCAN", "starting_structure": "a calculated one from the Alexandria database"}, "values": {"resistivity_300K_microohm_cm": 10, "resistivity_by_axis_300K_microohm_cm": {"a": 8.5, "c": 17}, "resistivity_rise_300K_percent_per_K": 0.35, "resistivity_77K_microohm_cm": 1.9, "resistivity_of_8nm_wire_along_best_of_three_axes_300K_microohm_cm": 32, "current_weighted_mean_free_path_300K_nm": 22, "drude_lifetime_300K_fs": 34, "electronic_thermal_conductivity_by_wiedemann_franz_300K_W_per_m_K": 72, "plasma_energy_eV": 3.8, "plasma_energy_by_axis_eV": {"a": 4.1, "c": 2.9}, "root_mean_square_fermi_speed_1e6_m_per_s": 0.41, "states_of_both_spins_at_fermi_level_per_eV_per_atom": 0.5, "electron_phonon_coupling_lambda": 0.14, "transport_electron_phonon_coupling": 0.12, "phonon_energy_below_which_half_of_the_transport_coupling_lies_meV": 13, "phonon_energy_below_which_half_of_the_resistivity_at_77K_lies_meV": 12}, "ground_state": {"method": "r²SCAN", "program": "dft", "energy_above_hull_meV_per_atom": 2, "magnetic_order": "none"}, "notes_on_the_results": {"notes": ["The values aren't for the structure given, but for the one to which it relaxes again in PBEsol without spin–orbit coupling, where its volume is 2.5% smaller.", "In μΩ cm, the resistivity is 1207 times the transport coupling, λ_tr, over the square of the plasma energy in eV, times 0.97 for how fully 300 K excites the phonons, and times 0.98 for the rest: the current favours the states that scatter least, and the bands change within kT of the Fermi level. The rise with temperature and the value at 77 K are by Ziman's formula, which at 77 K lay 10 to 80% above the full Boltzmann equation in our tests.", "The wire is a square one along a, the best of three directions at right angles, whose walls scatter every electron diffusely. Wires in other directions may differ: in our two tests on cubic metals, they gave up to 7% more in NiAl, and about twice as much in ReO₃.", "The mean free path isn't scaled to the converged plasma energy, and its convergence with the mesh for the Fermi surface wasn't checked. With an eighth of the points on the mesh for the Fermi surface, the resistivity comes out within 1%, and the wire's differs by 1%. The full mesh's density of states is within 3% of the converged one. The phonons' own mesh wasn't refined. The phonons were calculated directly at none of the wavevectors that would double the primitive cell, so an instability there could be missed."]}, "run_times": {"this_property": ["PBEsol single point, 2 runs (8 atoms): 5 s (64 k-points) and 13 s (800 k-points) on 4 vCPUs (Intel Xeon).", "PBEsol relaxation (8 atoms, 400 k-points, 6 steps): 16 s on 4 vCPUs (Intel Xeon).", "PBEsol+SOC DFPT electron–phonon coupling with its ground state, Boltzmann resistivity and Eliashberg equations (8 atoms, 243 k-points, 9-point q-mesh, 4,608-point fine k- and q-mesh): 1.8 h on 60 vCPUs (Intel Xeon).", "Together these used 107 vCPU-hours."]}}